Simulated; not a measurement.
{"formula": "TiNi12Ge3", "space_group": "P4/mmm", "property": "relaxed structure and formation energy", "method": {"name": "r²SCAN", "program": "dft", "known_error": "On alloys and other crystals with few anions or none in our tests, it missed measured formation enthalpies by 0.05 eV per atom and volumes by 1.5% on average. Its competing phases and elements may have used any of our builds. Put on one zero, their energies agreed within 0.13 meV per atom in nine of ten, but about one magnetic run in fifty ended in another state."}, "notes": ["A learned potential took the relaxation's first steps, and DFT finished it. No distortion of lower symmetry was looked for, except any that an order of spins or orbitals brings, so the crystal may be unstable against one.", "The hull is built from a list of measured and predicted phases of these elements, in the same method. Most of those were relaxed by a learned potential and then loosely by DFT, which in a few left the potential's cell as it was.", "In our tests the cohesive energies of 22 transition metals missed by 0.4 eV per atom on average, and a compound carries its elements' errors in proportion.", "The states at the Fermi level are averaged over about 0.1 eV.", "A label such as Ni1 counts that element's sites, in the structure's order.", "The formation energy is relative to ω-Ti (lower in r²SCAN than its usual form), ferromagnetic fcc Ni and diamond Ge.", "Our list of phases has no other structure of this formula, so none was compared."], "values": {"formation_energy_eV_per_atom": -0.298, "energy_above_hull_meV_per_atom": 2, "cohesive_energy_eV_per_atom": 4.81, "band_gap_eV": 0.0, "states_at_fermi_level_per_eV_per_atom": 0.48, "unenhanced_sommerfeld_coefficient_mJ_per_K2_per_mol_of_atoms": 1.13, "density_g_per_cm3": 9.06, "volume_Å3_per_atom": 11.11, "magnetic_order": "none", "dimensions_of_bonding": 3, "is_polar": false, "nearest_neighbours_Å": {"Ni–Ni": 2.49, "Ni–Ge": 2.5, "Ti–Ni": 2.51}, "neighbours": {"Ti": "12 Ni (4 at 2.51 and 8 at 2.52 Å) [cuboctahedron]", "Ni1": "4 Ti at 2.51 Å and 8 Ni at 2.52 Å [cuboctahedron]", "Ni2, Ni3 and Ni5": "8 Ni at 2.49 to 2.51 Å and 4 Ge at 2.50 to 2.51 Å [cuboctahedron]", "Ni4": "2 Ge at 2.50 Å, 8 Ni (2 at 2.50, 4 at 2.51 and 2 at 2.52 Å) and 2 Ti at 2.52 Å [cuboctahedron]", "Ge1 and Ge2": "12 Ni at 2.50 to 2.51 Å [cuboctahedron]"}, "shortest_distances_of_other_pairs_Å": {"Ge–Ge": 3.52, "Ti–Ti": 3.55, "Ti–Ge": 3.55}, "lowest_mixture_of_other_formulas": [{"formula": "Ni3Ge", "space_group": "Pm-3m", "share_of_atoms": 0.75, "formation_energy_eV_per_atom": -0.244, "structure_is_from": "the Materials Project"}, {"formula": "TiNi3", "space_group": "P6_3/mmc", "share_of_atoms": 0.25, "formation_energy_eV_per_atom": -0.465, "structure_is_from": "the Materials Project"}], "energy_above_that_mixture_meV_per_atom": 2}, "structure": {"cell": {"a": 3.547, "c": 14.132}, "sites": [["Ti", "1a", 0, 0, 0], ["Ni", "1c", 0.5, 0.5, 0], ["Ni", "1d", 0.5, 0.5, 0.5], ["Ni", "2h", 0.5, 0.5, 0.2517], ["Ni", "4i", 0, 0.5, 0.1266], ["Ni", "4i", 0, 0.5, 0.3754], ["Ge", "1b", 0, 0, 0.5], ["Ge", "2g", 0, 0, 0.2512]], "relaxed_in": "r²SCAN", "before_relaxation": {"source": "a calculated one from the Alexandria database", "space_group": "P4/mmm", "cell": {"a": 3.59, "c": 14.291}, "sites": [["Ti", "1a", 0, 0, 0], ["Ni", "1c", 0.5, 0.5, 0], ["Ni", "1d", 0.5, 0.5, 0.5], ["Ni", "2h", 0.5, 0.5, 0.2512], ["Ni", "4i", 0, 0.5, 0.1259], ["Ni", "4i", 0, 0.5, 0.3752], ["Ge", "1b", 0, 0, 0.5], ["Ge", "2g", 0, 0, 0.2509]]}}, "notes_on_the_results": {"notes": ["The relaxed crystal is itself among the listed phases, one from Alexandria.", "No lower state came from starting with parallel or opposed spins."]}, "run_times": {"relaxation_and_ground_state": ["The learned potential PET-OMat, first guess at the structure, which DFT may not use (16 atoms): 8 s on 4 vCPUs (Intel Xeon).", "r²SCAN single point, 10 runs (16 atoms): from 21 s (196 k-points, light settings) to 64 s (196 k-points, spin-polarised, light settings) on 4 vCPUs (Intel Xeon), summing to 6.2 min.", "r²SCAN single point, 2 runs (16 atoms): 14 s (196 k-points, spin-polarised, light settings) and 20 s (1,176 k-points) on 16 vCPUs (AMD EPYC).", "r²SCAN relaxation (16 atoms, 256 k-points, 6 steps): 13 s on 16 vCPUs (AMD EPYC).", "r²SCAN single point with band energies (16 atoms, 256 k-points, bands at 141 k-points): 15 s on 16 vCPUs (AMD EPYC).", "Together these used 42 vCPU-minutes."]}}